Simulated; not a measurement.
{"formula": "Ti4MoIr5", "space_group": "P4/mmm", "property": "Mössbauer parameters", "of": {"nucleus": "193Ir"}, "method": {"name": "r²SCAN", "program": "dft", "known_error": "These runs use's own PAW data, which differ from the ground state's."}, "notes": ["Spin–orbit coupling is left out, which can move the gradients at and beside Ir. In our tests it moved some heavy elements' by next to nothing, and Bi's in Bi₂Se₃ by over half."], "caution": "Some of these results are doubtful; see the notes after them.", "structure": {"cell": {"a": 2.877, "c": 17.921}, "sites": [["Ti", "2g", 0, 0, 0.2041], ["Ti", "2g", 0, 0, 0.4014], ["Mo", "1a", 0, 0, 0], ["Ir", "1d", 0.5, 0.5, 0.5], ["Ir", "2h", 0.5, 0.5, 0.1048], ["Ir", "2h", 0.5, 0.5, 0.3033]], "relaxed_in": "r²SCAN", "starting_structure": "a calculated one from the Alexandria database"}, "values": {"sites": {"Ir1": {"isomer_shift_mm_per_s": 1.4, "quadrupole_splitting_mm_per_s": 1.86, "Vzz_1e21_V_per_m2": 12.1, "asymmetry": 0, "Vzz_axis": "along c"}, "Ir2": {"isomer_shift_mm_per_s": 1.06, "quadrupole_splitting_mm_per_s": null}, "Ir3": {"isomer_shift_mm_per_s": 1.4, "quadrupole_splitting_mm_per_s": 2.21, "Vzz_1e21_V_per_m2": 14.4, "asymmetry": 0, "Vzz_axis": "along c"}}, "mean_isomer_shift_mm_per_s": 1.26}, "ground_state": {"method": "r²SCAN", "program": "dft", "energy_above_hull_meV_per_atom": 93, "magnetic_order": "none"}, "notes_on_the_results": {"notes": ["The parameters are for atoms at rest. Velocities are for the γ ray of 73 keV. The splitting has the sign of eQVzz, for the ground level's tabulated quadrupole moment Q of +751 mb (Stone, IAEA, INDC(NDS)-0833, 2021). A site's number counts its element's sites in the structure's order.", "At Ir2 the calculation gives a quadrupole splitting of −0.03 mm/s, from Vzz = −0.23 along c and η = 0 (a coarser mesh of k-points changes it by 0.04 mm/s), with Vzz in 10²¹ V/m². The mesh changes the quadrupole splitting by more than its size, so it isn't given as a value.", "By Löwdin's projections in the DFT code, Ir1's d orbitals hold 7.99 electrons, and dxy + dx²−y² − (dxz + dyz)/2 − dz² is −0.07, with z along the axis of Vzz; Ir2's d orbitals hold 7.93 electrons, and dxy + dx²−y² − (dxz + dyz)/2 − dz² is −0.04, with z along the axis of Vzz; Ir3's d orbitals hold 7.99 electrons, and dxy + dx²−y² − (dxz + dyz)/2 − dz² is −0.07, with z along the axis of Vzz. These counts move charge from anions to cations, so they compare only between sites with like neighbours, and to about 0.03 electron. A positive imbalance makes Vzz more positive, but uneven p orbitals, which aren't counted, often outweigh it.", "The isomer shift is against Ir metal, from the density at the nucleus by a straight line that is fitted to the measured shifts of 7 sites. So few sites make the known error itself unsure, and five of them are complex ions, which we calculated in salts of our own choice."]}, "run_times": {"this_property": ["r²SCAN single point with electric field gradients (10 atoms, 2,646 k-points): 64 s on 4 vCPUs (Intel Xeon).", "r²SCAN single point with electric field gradients on a coarser k-mesh as a check (10 atoms, 1,296 k-points): 37 s on 4 vCPUs (Intel Xeon).", "r²SCAN single point (10 atoms, 576 k-points): 32 s on 4 vCPUs (Intel Xeon).", "Together these used 8.9 vCPU-minutes."]}}